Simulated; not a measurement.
{"formula": "RbK2LiCl4", "space_group": "Cmcm", "property": "orbital make-up of the electronic states", "method": {"name": "r²SCAN+rVV10, with Löwdin's projections of the states", "program": "our DFT code", "known_error": "In our tests on 61 crystals, our DFT code and VASP agreed within 0.05 eV on a centre and 1 point on a share nine times in ten, but another choice of orbitals often changes a share by 10 to 60% of itself, and typically moves a centre by 0.1 eV, or by 0.3 for an early metal's d and 0.7 for a metal's p."}, "notes": ["Our DFT code projects the states on free atoms' orbitals, made orthogonal by Löwdin's method, and our own script averages over energy, so counts and shares are approximate.", "A shell's centre is the mean energy of the middle 80% of its filled states, over all its element's atoms, and its marks are the means around their 10% and 90% points. Its count includes its share of the bonds, so a formally empty shell has one too.", "Energies are from the valence-band top, and states are counted down to −17 eV. A shell may have gaps between its marks, so its centre is a mean and needn't be a level. Weight in a distant band can pull a mark far out, and the centre too.", "The shares of the highest filled and the lowest empty state are means over any states that are degenerate with them. Those within 0.3 eV can differ, since a flatter band nearby can outweigh that state.", "These states are calculated without spin–orbit coupling, which would split Rb 4p.", "The remaining notes are on the crystal's structure and ground state.", "The gap of a halide in r²SCAN+rVV10 is typically 25 to 35% too narrow, by our tests."], "caution": "Some of these results are doubtful; see the notes after them.", "structure": {"cell": {"a": 4.278, "b": 14.453, "c": 15.044}, "sites": [["Rb", "4c", 0, 0.1033, 0.25], ["K", "8f", 0, 0.3644, 0.0499], ["Li", "4c", 0, 0.833, 0.25], ["Cl", "4a", 0, 0, 0], ["Cl", "4c", 0, 0.4206, 0.25], ["Cl", "8f", 0, 0.268, 0.6301]], "relaxed_in": "r²SCAN+rVV10", "starting_structure": "a calculated one from the Alexandria database"}, "values": {"filled_shells": {"Rb 4p": {"electrons_per_atom": 6.0, "centre_eV": -8.66, "lower_mark_eV": -8.7, "upper_mark_eV": -8.6}, "K 3p": {"electrons_per_atom": 6.0, "centre_eV": -10.83, "lower_mark_eV": -11.0, "upper_mark_eV": -10.7}, "Cl 3p": {"electrons_per_atom": 5.8, "centre_eV": -0.78, "lower_mark_eV": -1.5, "upper_mark_eV": -0.1}}, "shares_within_0.3_eV_of_the_valence_band_top_percent": {"Cl 3p": 98, "the rest": 2}, "shares_within_0.3_eV_of_the_conduction_band_bottom_percent": {"Cl 3p": 2, "the rest": 98}, "shares_of_the_highest_filled_state_percent": {"Cl 3p": 99, "the rest": 1}, "shares_of_the_lowest_empty_state_percent": {"the rest": 100}}, "ground_state": {"method": "r²SCAN+rVV10", "program": "our DFT code", "energy_above_hull_meV_per_atom": 25, "magnetic_order": "none"}, "notes_on_the_results": {"notes": ["The highest energy at which Rb 4p holds most of the states is −8.58 eV, and the next band begins 6.65 eV above that. The highest energy at which K 3p holds most of the states is −10.58 eV, and the next band begins 1.80 eV above that.", "The rest of the states lies in shells that aren't named, such as most elements' outer s, or in no orbital, as between the atoms. At the conduction-band bottom it is so large that the named shells are a poor description. Most metals' empty p shells aren't projected on, so their neighbours' counts and shares take in part of that weight."]}, "run_times": {"this_property": ["Our DFT code, r²SCAN+rVV10 single point with density of states (16 atoms, 108 k-points, 784-point k-mesh for the density of states): 48 s on 16 vCPUs (Intel Xeon)."]}}